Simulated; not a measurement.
{"formula": "BaTaO2N", "space_group": "P4/mmm", "property": "band gap under pressure", "method": {"name": "r²SCAN, from cells of slightly less and more volume with the shape and atoms relaxed, at 0 K", "program": "dft", "known_error": "In our tests of r²SCAN on nine mostly stiff crystals without moments, the gap's dE/d ln V was on average 1.0 eV from the measured one and its dE/dP 7 meV per GPa, though a soft crystal's error per GPa can be many times that."}, "notes": ["The slopes leave out spin–orbit coupling, which can change them."], "values": {"gap_slope_with_pressure_meV_per_GPa": -7.7, "gap_slope_with_log_volume_eV": 1.57, "least_direct_gap_slope_with_log_volume_eV": 1.57, "hydrostatic_bulk_modulus_GPa": 204}, "structure": {"cell": {"a": 4.101, "c": 4.104}, "sites": [["Ba", "1a", 0, 0, 0], ["Ta", "1d", 0.5, 0.5, 0.5], ["O", "2e", 0, 0.5, 0.5], ["N", "1c", 0.5, 0.5, 0]], "relaxed_in": "r²SCAN", "starting_structure": "a calculated one from the Materials Project"}, "ground_state": {"method": "r²SCAN", "program": "dft", "energy_above_hull_meV_per_atom": 76, "band_gap_eV": 0.72, "band_gap_with_spin_orbit_eV": 0.63, "magnetic_order": "none"}, "notes_on_the_results": {"notes": ["With 2% less and more volume (steps of 0.02 in ln V), and the shape and atoms relaxed, the pressure changes by +4.26 and −3.89 GPa, which is a bulk modulus of 204 GPa. Each 1% of volume changes a by 0.35% and c by 0.29%.", "The r²SCAN gap changes by −33 meV when squeezed and by +30 meV when stretched, so dE/d ln V is 1.57 eV and dE/dP is −7.7 meV per GPa.", "The gap stays direct, so the least direct gap has nearly the same slope.", "The remaining notes are on the crystal's structure and ground state.", "The crystal lies 76 meV per atom above another structure of this formula, one from our own calculations in space group P3_121.", "At its size, the gap in r²SCAN is typically 20 to 40% too narrow, by our tests, and can be under half the real one."]}, "run_times": {"this_property": ["r²SCAN relaxation in a fixed cell, 5 runs (5 atoms, 588 k-points, 1 step): 8 to 12 s each on 4 vCPUs (AMD EPYC), summing to 46 s.", "r²SCAN single point with band energies, 3 runs (5 atoms, 320 k-points, bands at 54 k-points): 7 to 10 s each on 4 vCPUs (AMD EPYC), summing to 26 s.", "Together these used 4.8 vCPU-minutes."]}}